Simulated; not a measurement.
{"formula": "Ba2BiSnTe5", "space_group": "Cmc2_1", "property": "Mössbauer parameters", "of": {"nucleus": "119Sn"}, "method": {"name": "r²SCAN+rVV10", "program": "dft", "known_error": "In our tests its isomer shifts missed 27 measured ones by 0.12 mm/s on average, and its splittings were typically a quarter off, and too large for tin(II)."}, "notes": ["The parameters are for atoms at rest. Velocities are for the γ ray of 23.87 keV. The splitting has the sign of eQVzz, for the excited level's tabulated quadrupole moment Q of −132 mb (Stone, IAEA, INDC(NDS)-0833, 2021).", "The isomer shift is against CaSnO₃ or SnO₂, from the density at the nucleus by a straight line that is fitted to the measured shifts of 27 sites. How well it ranks similar crystals hasn't been tested.", "Spin–orbit coupling is left out, which can move the gradients at and beside Bi, Sn and Te. In our tests it moved some heavy elements' by next to nothing, and Bi's in Bi₂Se₃ by over half.", "Where the asymmetry is near 1, the signs and Vzz's axis say little."], "values": {"sites": {"Sn": {"isomer_shift_mm_per_s": 2.72, "quadrupole_splitting_mm_per_s": 0.77, "Vzz_1e21_V_per_m2": -8.18, "asymmetry": 0.93, "Vzz_axis": "at 15° to its shortest bond (to Te)"}}}, "structure": {"cell": {"a": 4.86, "b": 20.261, "c": 13.617}, "sites": [["Ba", "4a", 0, 0.1135, 0], ["Ba", "4a", 0, 0.1252, 0.3749], ["Bi", "4a", 0, 0.2157, 0.6626], ["Sn", "4a", 0, 0.4391, 0.2373], ["Te", "4a", 0, 0.0467, 0.6297], ["Te", "4a", 0, 0.2846, 0.0164], ["Te", "4a", 0, 0.3084, 0.3229], ["Te", "4a", 0, 0.3606, 0.6854], ["Te", "4a", 0, 0.4973, 0.9203]], "relaxed_in": "r²SCAN+rVV10", "starting_structure": "a calculated one from the Alexandria database"}, "ground_state": {"method": "r²SCAN+rVV10", "program": "dft", "energy_above_hull_meV_per_atom": 23, "magnetic_order": "none"}, "notes_on_the_results": {"notes": ["By Löwdin's projections, Sn's valence shell holds 1.62 s and 2.18 p electrons, of which the p orbital along the axis of Vzz holds 0.77 electrons, and the two across it 0.70 each on average. These counts move charge from anions to cations, so they compare only between sites with like neighbours, and to about 0.03 electron. In our tests an imbalance of under 0.2 electron followed the gradient poorly. In a few test crystals an s electron was worth about +3.6 mm/s of shift, and a p electron −0.4.", "The remaining notes are on the crystal's structure and ground state.", "Spin–orbit coupling takes the ground state's density of states at the Fermi level from 0.20 to 0.27 per eV per atom."]}, "run_times": {"this_property": ["r²SCAN+rVV10 single point with electric field gradients, 2 runs (18 atoms): 59 s (144 k-points) and 79 s (375 k-points) on 16 vCPUs (Intel Xeon).", "r²SCAN+rVV10 single point (18 atoms, 144 k-points): 65 s on 16 vCPUs (Intel Xeon).", "Together these used 54 vCPU-minutes."]}}